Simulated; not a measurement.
{"material": "rutile TiO₂ with 2 W for Ti and 1 Ti vacancy in 8 formula units, in the lowest arrangement found, stress-free", "wanted": "its permittivity, soft modes and gap, as a capacitor's dielectric", "series": ["rutile TiO₂ with n times 2 W for Ti and 1 Ti vacancy, in the lowest arrangement found, stress-free: the share changes"], "method": "Plane-wave PAW DFT in VASP 6.6.1 (a patched build, r10), at 0 K and without spin, in a neutral periodic cell, Ti₅W₂O₁₆. It has a cutoff of 600 eV, mostly the GW potentials, a correction for Pulay stress, and 16 k-points, moved a quarter of a step off Γ. The learned potential PET-MAD relaxed all 12 distinct arrangements of the added and missing atoms. It then searched for distortions from 202 shaken starts, and PBEsol relaxed its lowest minimum. The arrangements had two searches, of which the second and longer favoured symmetric ones, and replaced the first only if PBEsol put it 3 meV per formula unit lower. As the cell repeats, its added W atoms form endless sheets of sites under 4.7 Å apart. Each functional relaxed the atoms and the lattice itself, and went on downhill wherever a vibration at Γ was unstable, alone or with a strain, whose stiffness was taken from the learned potential. So only distortions with this cell's period were tried. Force constants are by central differences: along all 66 directions in PBEsol, and along the soft and polar ones (13 in r²SCAN+rVV10 and 15 in the LDA) in the others, with PBEsol's between the rest. Optical permittivities and Born charges are by perturbation theory, which VASP doesn't have for meta-GGAs. So each permittivity that is labelled r²SCAN+rVV10 has that functional's structure and forces, but PBEsol's optical part and Born charges on that structure. For fields of 1 MV/cm, the atoms are relaxed at fixed strain under the field's forces on their zero-field Born charges, with the symmetry that the field leaves. Gaps are on a finer mesh through Γ. A hybrid's is for the r²SCAN+rVV10 structure, as PBEsol's gap there plus the hybrid's change from it on a coarse mesh. The dielectric-dependent hybrid is PBE0 with its share of exact exchange set to 1 over PBEsol's mean optical permittivity there.", "definitions": "Permittivities are relative and at fixed strain, for one domain with classical ions at 0 K, and have no part from moving walls, hopping defects or carriers. a, b and c are the conventional axes of the ideal rutile structure, as this cell deforms them. Where it shears them, values along a, b and c are along the three perpendicular directions that lie nearest to them. A mean is a third of the trace. A numerical range is for every force constant being 0.1 eV/Å² stiffer or softer, and a permittivity is given as over a value where a direction that carries a dipole is too flat to resolve. The permittivity between two fields is the change in electric displacement over the change in field, each applied to the relaxed cell. An axis's soft mode is the lowest transverse vibration that gives at least a tenth of the ions' permittivity along it, or else the one that gives most. Where several give about a tenth, a slight change in the forces can change which that is. A negative frequency is an imaginary one. A polar distortion is one that allows a polarisation which the ions on their ideal sites wouldn't, and may be only a dopant's off-centring. Shifts are from the nearest ideal sites, less the anions' mean shift. Their polarisation has no part from the electrons, and includes that of the atoms that move around a dopant or vacancy, which isn't ferroelectricity. Space groups hold within 0.012 Å, and coordinations are Hoppe's effective ones. A cell's framework is the bonds of the cations on Ti's sites, up to 1.3 times each one's mean length. The cell counts as its phase while it keeps most of the ideal framework's bonds, gains few others, and keeps roughly its shape, so it may be tilted, distorted, or rebuilt around a dopant.", "known_errors": ["Against measurements, where the first method is judged by marks that were set beforehand. In these checks alone, a cell with any polar distortion counts as having a 1/ε of 0, since none of the measured crystals is ferroelectric.", "1/ε of rutile, anatase, SnO₂ and GeO₂ at room temperature, in r²SCAN+rVV10, PBEsol and the LDA: 7 values are off by a mean 27%, 31% and 21%, or with signs −23%, −31% and −19% (mark 20%). That misses.", "1/ε of rutile, titanates and BaZrO₃ under 50 K, in r²SCAN+rVV10, PBEsol and the LDA: 6 values are off by a mean 32%, 49% and 31%, or with signs −27%, −49% and −2.7% (mark 20%). That misses.", "1/ε between undoped oxides or their axes, in r²SCAN+rVV10, PBEsol and the LDA: 20 changes are off by 23%, 24% and 26% of their mean size (mark 50%); the sign is right in 20, 20 and 20 of 20 (mark 80%). That passes. Scored again afterwards, with each polar cell's own permittivity: 20 changes are off by 24%, 26% and 26% of their mean size; the sign is right in 20, 19 and 20 of 20.", "1/ε with doping or alloying, in rutile, perovskites and MgO, where Al in rutile has only a sign, in r²SCAN+rVV10, PBEsol and the LDA: 7 changes are off by 132%, 122% and 136% of their mean size (mark 50%); the sign is right in 8, 5 and 7 of 10 (mark 80%). That misses. Scored again afterwards, with each polar cell's own permittivity: 7 changes are off by 62%, 72% and 63% of their mean size; the sign is right in 8, 6 and 7 of 10.", "SrTiO₃'s permittivity between ±1 MV/cm at room temperature, from a fit that is probably extrapolated, and which of two directions in rutile a field lowers more, in r²SCAN+rVV10, PBEsol and the LDA: 1 value is off by 39%, 54% and 17%, or with signs 39%, 54% and 17% (mark 30%); the sign is right in 1, 1 and 1 of 1 (mark 100%). That misses.", "Undoped oxides' soft modes at room temperature, in r²SCAN+rVV10, PBEsol and the LDA: 11 values are off by a mean 17%, 27% and 15%, or with signs −14%, −27% and −9% (mark 15%). That misses.", "Undoped oxides' lattice constants at room temperature, in r²SCAN+rVV10, PBEsol and the LDA: 12 values are off by a mean 0.2%, 0.3% and 1.2%, or with signs −0.2%, −0.3% and −1.2% (mark 0.5%). That passes.", "Undoped oxides' optical permittivity, which for the first method is PBEsol's on its structure, in r²SCAN+rVV10, PBEsol and the LDA: 7 values are off by a mean 15%, 16% and 15%, or with signs 15%, 16% and 15% (mark 10%). That misses.", "Undoped oxides' gaps, mostly optical ones, in HSE06, the dielectric-dependent hybrid, r²SCAN+rVV10, PBEsol and the LDA: 18 values are off by a mean 8%, 6%, 29%, 42% and 40%, or with signs −2.6%, 3.0%, −29%, −42% and −40% (mark 10%); 11 changes are off by 38%, 20%, 38%, 48% and 43% of their mean size (mark 50%); the sign is right in 10, 11, 10, 9 and 10 of 11 (mark 80%). That passes.", "Undoped rutile TiO₂ is much too soft here. Its permittivity in r²SCAN+rVV10 is about 270 along a and 440 along c, against a measured 90 and 167 at room temperature, and 115 and 251 at 4 K (Samara and Peercy). So it probably turns polar too readily with strain or dopants. In PBEsol even the stress-free crystal distorts, by its vibration at (½, ½, ¼), which the real one doesn't.", "A ferroelectric cell's permittivity is that of one frozen domain. So a dopant or strain that makes it more polar can lower it here, and yet raise it at room temperature, by bringing the Curie point nearer. No such permittivity has a check against measurements.", "A finer k-mesh moved a soft mode's force constant by up to 0.1 eV/Å² in rutile, anatase and SrTiO₃, which is about 3% of a permittivity of 100, and 30% of one of 1,000. Equivalent axes can differ by as much. Four cases were repeated whole on finer meshes, which moved their gaps by under 1%.", "In the first 63 repeats in Quantum ESPRESSO, with other potentials, PBEsol's 1/ε differed by a median 3%. Soft crystals differed more: KTaO₃'s permittivity was about 330 here and 2,500 there, and BaO's 109 and 75.", "A doped cell is one arrangement, and not an average over them. So the arrangement, and the cell's shape, can decide the sign of a change, and of a trend with the share.", "The learned potential slightly favours polar forms. Of the first 135 cells that were searched again from another seed, two ended lower, by 1 and 4 meV per formula unit. "], "doubts": ["Some of these results are doubtful; see the notes after them."], "static_permittivity_along_a_b_c": {"PBEsol": [97.8, 97.8, 48.1], "LDA": [93.0, 93.0, 43.9]}, "mean_static_permittivity": {"PBEsol": 81.2, "LDA": 76.6}, "principal_static_permittivities": {"PBEsol": [46.6, 98.2, 98.8], "LDA": [43.0, 85.4, 102]}, "optical_permittivity_along_a_b_c": {"PBEsol": [6.69, 6.69, 7.06], "LDA": [6.92, 6.92, 7.17]}, "along b (the most polarisable axis in PBEsol)": {"static_permittivity's_numerical_range": {"PBEsol": [93.0, 104], "LDA": [89.2, 97.2]}, "permittivity_between_fields_of_±1_MV_per_cm": {"PBEsol": 98.3, "LDA": 94.8}, "polarisation_gained_in_each_field_uC_per_cm2": {"PBEsol": [8.62, 8.62], "LDA": [8.3, 8.3]}, "energy_stored_in_each_field_J_per_cm3": {"PBEsol": [4.31, 4.31], "LDA": [4.18, 4.18]}}, "its_share_of_the_ions'_permittivity": {"PBEsol": [0.33, 0.33, 0.14], "LDA": [0.34, 0.34, 0.18]}, "the_cell's_lowest_and_highest_optical_vibration_per_cm": {"PBEsol": [17, 939]}, "gap_eV": {"PBEsol": 2.03, "LDA": 1.95, "HSE06": 3.44, "dielectric-dependent hybrid": 3.27}, "dielectric-dependent_hybrid's_share_of_exact_exchange": 0.146, "space_group": {"r²SCAN+rVV10": "C2/m", "PBEsol": "C2/m", "LDA": "C2/m"}, "a_b_c_A": {"PBEsol": [4.645, 4.645, 2.95], "LDA": [4.603, 4.603, 2.925]}, "angles_deg": {"PBEsol": [90.1, 89.9, 89.8], "LDA": [90.1, 89.9, 89.5]}, "volume_per_formula_unit_A3": {"PBEsol": 31.83, "LDA": 30.98}, "mean_polar_shift_of_Ti_along_a_b_c_A": {"PBEsol": [0.0, 0.0, 0.0], "LDA": [0.0, 0.0, 0.0]}, "changes": {"from": "rutile TiO₂, stress-free", "1000 over the mean static permittivity": {"PBEsol": 10.2, "LDA": 9.0, "methods_agree_on_the_sign": "yes", "note": "In r²SCAN+rVV10 this change is only an estimate, since a direction in this cell is too flat to resolve. With a force constant of 0.02 eV/Å² there, 1000 over that cell's permittivity is 10.8, but it could be from 0 to 13.6."}, "the permittivity between fields of ±1 MV/cm along the most polarisable axis": {"PBEsol": -316.7, "LDA": -177.2, "methods_agree_on_the_sign": "yes"}, "the gap, in eV": {"PBEsol": 0.16, "LDA": 0.11, "HSE06": 0.04, "dielectric-dependent hybrid": 0.27, "methods_agree_on_the_sign": "yes"}}, "notes_on_the_results": {"doubts": ["In r²SCAN+rVV10 a vibration that carries a dipole is so soft that the static permittivity along b (the most polarisable axis in PBEsol) is uncertain by more than 20%.", "In r²SCAN+rVV10 a vibration is so flat that the space group, and the directions of any tilts or polarisation, aren't settled."]}, "run_times": ["a search with the learned potential PET-MAD, 3 runs (23 atoms): 53 to 98 s each on 16 vCPUs (AMD EPYC, Intel Xeon).", "a search with the learned potential PET-MAD, 3 runs (23 atoms): 102 to 194 s each on 32 vCPUs (AMD EPYC, Intel Xeon).", "PBEsol relaxation in VASP, 11 runs (23 atoms): 98 to 806 s each on 16 vCPUs (AMD EPYC).", "PBEsol forces on displaced atoms in VASP, 7 runs (23 atoms): 645 to 1,730 s each on 16 vCPUs (AMD EPYC, Intel Xeon).", "r²SCAN+rVV10 relaxation in VASP, 3 runs (23 atoms): 444 to 1,263 s each on 16 vCPUs (AMD EPYC, Intel Xeon).", "PBEsol permittivity and Born charges by perturbation theory in VASP, 3 runs (23 atoms): 546 to 1,642 s each on 16 vCPUs (AMD EPYC).", "r²SCAN+rVV10 forces on displaced atoms in VASP, 9 runs (23 atoms): 465 to 2,758 s each on 16 vCPUs (AMD EPYC, Intel Xeon).", "r²SCAN+rVV10 relaxation under constant forces in VASP, 2 runs (23 atoms): 1,037 to 1,268 s each on 16 vCPUs (AMD EPYC).", "r²SCAN+rVV10 levels on a fine mesh in VASP (23 atoms): 516 s on 16 vCPUs (AMD EPYC).", "PBEsol relaxation under constant forces in VASP (23 atoms): 417 s on 16 vCPUs (AMD EPYC).", "PBEsol levels on a fine mesh in VASP, 4 runs (23 atoms): 316 to 941 s each on 16 vCPUs (AMD EPYC).", "LDA relaxation in VASP, 3 runs (23 atoms): 143 to 542 s each on 16 vCPUs (AMD EPYC).", "LDA forces on displaced atoms in VASP, 5 runs (23 atoms): 171 to 712 s each on 16 vCPUs (AMD EPYC, Intel Xeon).", "LDA permittivity and Born charges by perturbation theory in VASP (23 atoms): 1,011 s on 16 vCPUs (AMD EPYC).", "LDA relaxation under constant forces in VASP (23 atoms): 320 s on 16 vCPUs (Intel Xeon).", "LDA levels on a fine mesh in VASP (23 atoms): 321 s on 16 vCPUs (AMD EPYC).", "HSE06 single point in VASP, 3 runs (23 atoms): 704 to 1,098 s each on 32 vCPUs (AMD EPYC, Intel Xeon).", "dielectric-dependent hybrid single point in VASP (23 atoms): 666 s on 32 vCPUs (AMD EPYC)."]}